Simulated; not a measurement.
{"material": "amorphous Al₅₄Zr₂₄Sc₂₂ oxynitride with 23% N", "family": "amorphous high-κ oxides", "design": {"base": "Al", "second": "Sc", "second_percent": 22, "third": "Zr", "third_percent": 24, "fourth": null, "fourth_percent": 0, "nitrogen": 23}, "nominal_atomic_percent": {"Al": 22.01, "N": 13.62, "O": 45.61, "Sc": 8.97, "Zr": 9.78}, "method": "One cell of this glass, which learned potentials quenched from the melt and DFT then relaxed. One cell's values scatter about the glass's. Springs kept the hot anions from pairing. So fast a quench leaves more disorder than a real glass has, and the composition may really crystallise or unmix. VASP then calculated the cells in r²SCAN+rVV10 at one k-point, without spin. A cell counts as relaxed if no force is over 0.15 eV/Å. A learned potential proposes how the ions follow a strain or a field, and directions in which it slides are pinned. That can leave one cell's modulus a fifth too high. The moduli are Voigt's averages, an upper bound. Neighbours are counted within 1.32 times the cation's usual distance to its three nearest anions, and their means are over the cations. The mean bond length averages each kind of bond's median. The formation energy is from the elements' crystals and molecules, whose runs had their own cutoff and k-meshes, with no correction. The electrons' responses are plain r²SCAN's. The spectrum is of independent electrons on a finer mesh, with the empty bands raised by HSE06's shift. Tauc's line is fitted where α is 30,000 to 200,000 per cm, and no gap is given where it ends well below the cells' lowest transitions. The index is at 633 nm, from ε∞ in a finite field, with that spectrum's dispersion.", "check_against_measurements": {"summary": "Against measurements on dense films and bulk glasses of oxides and oxynitrides, this method's mean error, and its root-mean-square error in a change, were: density 1% low and 5% (45 cases); Young's modulus 18% low and 21% (29 cases); index 1% high and 3% (34 cases); dielectric constant κ 3% low and 37% (76 cases); Tauc gap 13% low and 23% (31 cases, and 1 with no value). Over amorphous materials of all sorts, they were 1% high and 2% for 50 bond lengths, and 1% high and 13% for 53 coordination numbers. No formation energy or thermal conductivity was compared.", "properties": {"density": {"bar": "met", "least_change_taken_as_resolved": "12%"}, "Young's modulus": {"bar": "missed, with an error in a change of 21% (23% among films), against a bar of 11% and 64% for predicting no change", "least_change_taken_as_resolved": "26%"}, "refractive index": {"bar": "missed, with an error in a change of 4.1% among films, against a bar of 3.5% and 19% for predicting no change", "least_change_taken_as_resolved": "7%"}, "dielectric constant κ": {"bar": "missed, with an error in a change of 37% (45% among films), against a bar of 15% and 90% for predicting no change", "least_change_taken_as_resolved": "57%"}, "Tauc gap": {"bar": "missed, with an error in a change of 23%, against a bar of 9% and 39% for predicting no change", "least_change_taken_as_resolved": "26%"}, "mean bond length": {"bar": "missed, with an error in a change of 2.7% among films, against a bar of 2% and 22% for predicting no change", "least_change_taken_as_resolved": "4%"}, "mean coordination number": {"bar": "missed, with an error in a change of 13% (15% among films), against a bar of 10% and 69% for predicting no change", "least_change_taken_as_resolved": "17%"}}}, "atoms_in_the_cell": {"Al": 23, "N": 14, "O": 47, "Sc": 9, "Zr": 10}, "density_g_per_cm3": 4.113, "youngs_modulus_gpa": 181.169, "mean_coordination": 5.31, "mean_bond_length_angstrom": 2.009, "formation_energy_ev_per_atom": -2.954, "bulk_modulus_gpa": 143.264, "shear_modulus_gpa": 70.262, "failures": [], "structure_from_the_learned_potential": {"cubic_cell_side_angstrom": 10.517, "positions_angstrom": {"Al": [[6.673, 9.092, 9.845], [0.552, 8.478, 3.85], [3.876, 0.165, 8.359], [10.261, 5.646, 5.895], [5.453, 3.411, 7.698], [6.302, 1.052, 8.969], [0.118, 8.516, 8.379], [2.462, 4.482, 2.222], [9.55, 0.936, 3.35], [7.575, 2.862, 3.684], [2.429, 8.753, 6.584], [8.906, 6.565, 10.293], [1.812, 7.413, 1.648], [4.934, 6.818, 7.183], [0.952, 3.645, 4.716], [8.313, 2.483, 6.326], [7.153, 4.784, 1.302], [9.218, 0.438, 8.803], [3.26, 9.433, 3.698], [2.756, 4.501, 6.555], [2.931, 6.503, 4.473], [5.862, 9.306, 6.703], [1.237, 6.033, 9.359]], "N": [[2.694, 0.589, 4.242], [7.105, 2.403, 7.873], [2.732, 0.124, 6.913], [5.253, 8.573, 0.437], [7.783, 0.193, 10.032], [1.692, 2.824, 6.318], [2.414, 6.588, 0.157], [2.25, 8.219, 4.704], [2.974, 10.163, 9.848], [9.849, 2.145, 9.628], [10.174, 9.974, 4.446], [5.05, 9.501, 3.132], [9.349, 4.137, 7.057], [5.664, 9.934, 8.42]], "O": [[0.176, 8.047, 2.115], [10.511, 4.667, 9.743], [7.582, 7.664, 2.799], [4.691, 6.36, 3.681], [2.138, 6.11, 2.864], [1.513, 5.373, 5.484], [7.507, 6.12, 5.128], [8.171, 10.465, 2.427], [3.868, 5.899, 5.97], [3.75, 4.08, 1.138], [0.572, 9.304, 6.755], [2.523, 3.559, 3.763], [5.933, 5.929, 1.025], [9.986, 7.239, 4.615], [9.67, 6.96, 7.0], [7.262, 9.324, 5.467], [6.271, 1.829, 2.973], [8.837, 5.536, 1.316], [4.435, 6.716, 8.796], [4.258, 8.4, 6.578], [9.932, 4.64, 4.352], [0.245, 0.62, 1.774], [4.581, 1.801, 8.237], [1.107, 3.499, 1.691], [0.019, 9.899, 9.695], [2.095, 2.356, 9.405], [4.344, 3.509, 6.232], [1.97, 4.912, 8.119], [6.004, 5.143, 7.069], [8.94, 9.336, 7.898], [7.121, 4.56, 3.068], [5.409, 0.41, 5.694], [6.989, 3.405, 5.294], [2.739, 8.892, 2.029], [8.298, 1.499, 4.728], [10.38, 7.213, 9.608], [8.066, 8.096, 0.034], [7.522, 3.386, 0.352], [6.552, 7.658, 7.242], [4.953, 4.02, 9.281], [0.279, 2.037, 4.197], [7.885, 5.615, 9.233], [5.484, 1.289, 0.168], [8.823, 2.478, 2.405], [2.941, 1.365, 1.266], [9.74, 1.326, 7.115], [1.876, 7.834, 8.145]], "Sc": [[3.372, 8.138, 9.647], [3.931, 2.584, 10.304], [4.261, 10.247, 1.106], [7.325, 1.465, 1.148], [9.275, 9.462, 0.988], [4.374, 5.542, 10.381], [9.927, 3.468, 0.892], [1.824, 1.75, 2.837], [7.788, 6.149, 7.275]], "Zr": [[0.682, 3.195, 8.177], [1.37, 0.791, 10.463], [8.377, 3.622, 8.938], [0.844, 0.69, 5.85], [3.714, 1.511, 5.752], [6.546, 0.051, 3.977], [5.793, 5.008, 4.984], [8.688, 6.142, 3.436], [9.138, 8.816, 5.93], [5.683, 7.647, 2.253]]}}, "structure_relaxed_by_dft": {"cubic_cell_side_angstrom": 10.522, "positions_angstrom": {"Al": [[6.687, 9.101, 9.84], [0.55, 8.484, 3.857], [3.865, 0.165, 8.363], [10.254, 5.652, 5.886], [5.45, 3.409, 7.697], [6.295, 1.051, 8.979], [0.095, 8.525, 8.401], [2.457, 4.494, 2.227], [9.563, 0.937, 3.345], [7.583, 2.865, 3.678], [2.416, 8.745, 6.599], [8.911, 6.574, 10.301], [1.824, 7.437, 1.647], [4.933, 6.802, 7.18], [0.947, 3.646, 4.726], [8.319, 2.483, 6.322], [7.164, 4.786, 1.294], [9.214, 0.435, 8.809], [3.268, 9.446, 3.716], [2.764, 4.499, 6.539], [2.939, 6.514, 4.468], [5.854, 9.298, 6.718], [1.267, 6.097, 9.325]], "N": [[2.714, 0.608, 4.252], [7.096, 2.394, 7.865], [2.704, 0.113, 6.932], [5.252, 8.589, 0.436], [7.776, 0.208, 10.031], [1.692, 2.826, 6.323], [2.438, 6.619, 0.154], [2.246, 8.23, 4.719], [2.971, 10.172, 9.863], [9.866, 2.162, 9.613], [10.177, 9.98, 4.448], [5.057, 9.506, 3.137], [9.342, 4.116, 7.048], [5.644, 9.933, 8.438]], "O": [[0.171, 8.054, 2.113], [0.028, 4.695, 9.738], [7.606, 7.679, 2.813], [4.698, 6.366, 3.662], [2.143, 6.127, 2.861], [1.503, 5.374, 5.491], [7.52, 6.111, 5.135], [8.182, 10.461, 2.421], [3.873, 5.897, 5.953], [3.745, 4.09, 1.143], [0.558, 9.293, 6.769], [2.513, 3.577, 3.766], [5.954, 5.941, 1.013], [9.998, 7.236, 4.621], [9.669, 6.948, 7.008], [7.267, 9.346, 5.5], [6.277, 1.826, 2.975], [8.848, 5.54, 1.309], [4.44, 6.699, 8.797], [4.24, 8.392, 6.607], [9.934, 4.636, 4.345], [0.236, 0.614, 1.778], [4.57, 1.801, 8.234], [1.108, 3.504, 1.682], [0.017, 9.915, 9.697], [2.103, 2.345, 9.395], [4.355, 3.508, 6.217], [2.006, 4.93, 8.121], [6.001, 5.135, 7.071], [8.927, 9.308, 7.933], [7.125, 4.551, 3.055], [5.386, 0.389, 5.7], [7.0, 3.405, 5.292], [2.722, 8.925, 2.053], [8.307, 1.501, 4.72], [10.385, 7.229, 9.629], [8.068, 8.106, 0.041], [7.54, 3.384, 0.351], [6.54, 7.649, 7.241], [4.967, 4.012, 9.289], [0.287, 2.032, 4.199], [7.913, 5.606, 9.233], [5.481, 1.296, 0.169], [8.838, 2.473, 2.4], [2.935, 1.371, 1.263], [9.71, 1.27, 7.101], [1.852, 7.811, 8.159]], "Sc": [[3.415, 8.153, 9.642], [3.929, 2.584, 10.313], [4.249, 10.265, 1.127], [7.33, 1.464, 1.15], [9.304, 9.443, 1.024], [4.386, 5.538, 10.387], [9.937, 3.508, 0.878], [1.835, 1.76, 2.845], [7.783, 6.144, 7.28]], "Zr": [[0.709, 3.239, 8.202], [1.36, 0.799, 10.467], [8.38, 3.603, 8.926], [0.836, 0.685, 5.864], [3.705, 1.512, 5.778], [6.557, 0.05, 3.999], [5.798, 4.999, 4.97], [8.702, 6.14, 3.433], [9.147, 8.817, 5.951], [5.705, 7.661, 2.246]]}}, "run_times": ["melt and quench on the learned potential PET-MAD-S 1.6 (with VASP's single points, to correct its pressure), 6 runs (98 to 103 atoms): 2,835 to 4,000 s each on 4 vCPUs (Intel Xeon).", "r²SCAN+rVV10 relaxation in VASP, 6 runs (98 to 103 atoms): 400 to 2,243 s each on 16 vCPUs (AMD EPYC, Intel Xeon).", "r²SCAN response to a field in VASP, 4 runs (103 atoms): 1,353 to 2,244 s each on 16 vCPUs (AMD EPYC).", "r²SCAN+rVV10 force constants in VASP, 4 runs (103 atoms): 620 to 934 s each on 16 vCPUs (AMD EPYC, Intel Xeon).", "r²SCAN+rVV10 elastic constants in VASP, 6 runs (98 to 103 atoms): 667 to 1,349 s each on 16 vCPUs (AMD EPYC, Intel Xeon).", "HSE06 levels in VASP, 4 runs (103 atoms): 118 to 332 s each on 16 vCPUs (AMD EPYC, Intel Xeon).", "r²SCAN optical spectrum in VASP, 4 runs (103 atoms): 766 to 1,036 s each on 16 vCPUs (AMD EPYC)."]}